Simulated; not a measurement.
{"material": "amorphous SiO₂/largely crystalline HfO₂ with an oxide layer of 75% Lu and 25% Ba", "family": "dipole layers between amorphous silica and largely crystalline hafnia", "design": {"dopant": "Lu", "codopant": "Ba", "share": 25}, "added_cations_1e14_per_cm2": {"Ba": 1.81, "Lu": 5.44}, "method": "Learned potentials made this structure. NEP89 quenched the two films, and PET-MAD relaxed them, and then, with every mass set to 25 u, melted the middle of the stack at 5000 K, held it at 3200 K for 4.5 ps, cooled it to 1400 K in 9 ps and then to 100 K, and relaxed it. r²SCAN at 500 eV (PAW, Γ point, dipole correction) then relaxed it for up to 12 steps, towards 0.12 eV/Å. Atoms tagged 0 stayed where the potentials put them, and those tagged 2 moved as one body. The undoped stacks' and crystalline oxides' values were calculated beforehand in the DFT code, with the same PAW files. A threshold shift is the vacuum step of a blank, which is the same stack with a layer of HfO₂, less this stack's.", "check_against_measurements": "This method missed its check: for six elements, differences between mean shifts were 0.32 V off, where 0.25 was allowed and predicting no change gives 0.44. That supports a large change's direction, and not its size. The other quantities are unchecked. No measured shift was compared for Ba. No measured shift was compared for Lu.", "limits": "There is no silicon channel, gate metal or fixed charge, and the layer was put at the interface by hand. The potentials have no explicit long-range electrostatics. PET-MAD's energies favour large dipoles more than r²SCAN's do, so it probably exaggerates differences between layers. The slab's free faces can set its gap. The melt's height is fixed by an assumed volume for each oxide, which the added thickness mostly repeats.", "note": "This is one small glass. Its step scatters from glass to glass by 0.6 to 1.2 V, depending on the layer, so only the mean of many is a prediction. A state's shares are as the DFT code divides it among the atoms, and another division would give other shares.", "zero_of_the_shifts": "The blank only adds HfO₂ to HfO₂, which should shift nothing, yet its vacuum step lies 0.26 ± 0.05 V from that of the stack with no layer, for an unknown cause. So the zero of these shifts is unsure by about that much, and those from the blank were mostly more negative than the measured ones.", "threshold_shift_of_all_cells_V": {"mean": -0.548, "standard_error": 0.073, "cells": 128, "mean_from_the_stack_with_no_layer": -0.284}, "r2SCAN": {"vacuum_step_hafnia_less_silica_eV": 0.131, "slab_gap_eV": 3.94, "highest_filled_state_shares": {"O": 0.95, "Si": 0.0, "Hf": 0.05, "Lu": 0.0, "Ba": 0.0}, "lowest_empty_state_shares": {"O": 0.65, "Si": 0.33, "Hf": 0.01, "Lu": 0.01, "Ba": 0.01}, "threshold_shift_V": -1.739, "largest_force_left_eV_per_angstrom": 0.065, "dopants": {"Ba": {"effective_coordination_number": 5.62, "oxygen_bond_angstrom": 2.726, "share_of_its_oxygens_on_Si": 0.62, "share_of_its_oxygens_on_Hf": 0.62}, "Lu": {"effective_coordination_number": 5.39, "oxygen_bond_angstrom": 2.23, "share_of_its_oxygens_on_Si": 0.43, "share_of_its_oxygens_on_Hf": 0.71}}, "Si_O_Si_bridges": 41, "oxygens_on_one_Si": 14, "O_O_bonds": 0}, "structure_from_the_learned_potentials": {"cell_angstrom": [10.5, 10.5, 29.0], "elements": "O O O Si O Si O Si O O O Si Si O Si O Si O O Si O O O Si Si O O O Si Si O Si O Si O Si O Si O Si O O Si O Si O O O O Si O O O O O O O O O O Si O Si O Si O O O O O Si O Hf Hf O Hf O O O O O O Hf O Hf Hf O Hf O Hf O O O O O Hf Hf Hf O O Hf O Hf O O O O Hf Hf O O O Hf O O O Hf O O Hf O O O Hf O O O O O O Hf O Hf O O O Hf O O Hf O O Hf O Lu Ba O Lu Lu O O O O Lu O Ba O O O O O Lu Lu", "tags": "1110100110100011111010010000001110010101011001001011010100111100100011102221121221221211112211121112121211212121221211222122212121112122121212211111111111111111111", "positions_angstrom": [[2.448, 5.684, 9.83], [2.701, 2.434, 9.695], [4.711, 0.506, 9.875], [3.048, 6.274, 8.455], [5.263, 5.478, 9.649], [3.704, 4.766, 5.989], [3.866, 1.414, 7.5], [3.249, 1.05, 10.378], [1.092, 0.917, 12.682], [5.513, 8.206, 5.375], [5.855, 0.471, 14.28], [8.765, 9.824, 6.307], [5.03, 0.634, 8.317], [2.208, 0.648, 5.551], [2.572, 1.366, 13.265], [6.266, 8.11, 12.691], [5.599, 6.954, 9.012], [9.187, 0.473, 12.66], [8.184, 1.822, 9.948], [8.962, 6.721, 6.499], [1.341, 9.676, 17.756], [8.94, 5.704, 7.778], [10.147, 10.12, 5.463], [4.549, 0.045, 15.139], [7.987, 1.631, 8.294], [7.657, 6.452, 5.528], [0.04, 3.918, 8.936], [5.44, 9.821, 7.425], [5.764, 9.775, 5.818], [8.961, 4.293, 8.575], [3.548, 1.164, 11.954], [7.03, 7.084, 11.663], [0.446, 1.504, 9.125], [3.611, 1.467, 5.899], [2.461, 5.691, 5.386], [8.952, 8.888, 16.073], [8.666, 0.412, 7.497], [7.603, 3.144, 10.766], [1.766, 6.825, 7.633], [0.877, 10.416, 9.167], [6.324, 6.992, 7.572], [8.108, 4.442, 9.929], [2.165, 5.06, 11.297], [6.371, 1.542, 8.367], [6.106, 6.777, 5.967], [0.333, 8.785, 12.869], [8.414, 3.063, 7.645], [5.112, 5.533, 5.563], [2.349, 10.327, 9.844], [1.471, 6.856, 6.024], [6.516, 7.639, 10.17], [10.461, 9.902, 10.443], [4.819, 0.511, 5.223], [1.496, 6.03, 12.32], [8.879, 8.308, 6.904], [3.772, 4.676, 11.798], [3.632, 4.993, 7.61], [3.628, 3.132, 5.577], [9.316, 10.475, 16.156], [8.074, 3.047, 12.273], [10.494, 10.153, 12.157], [9.868, 7.682, 15.426], [1.202, 9.896, 5.969], [1.726, 8.403, 5.49], [5.26, 4.711, 11.082], [1.096, 9.805, 7.574], [4.09, 7.516, 8.653], [7.354, 10.024, 5.491], [6.346, 5.581, 11.977], [1.207, 3.701, 11.134], [1.082, 2.91, 9.688], [10.402, 6.494, 5.757], [4.041, 9.3, 23.343], [9.298, 9.295, 23.355], [5.188, 0.547, 23.777], [5.318, 0.747, 18.496], [9.709, 2.937, 18.956], [0.262, 2.295, 21.959], [3.12, 0.354, 14.414], [5.513, 5.799, 21.958], [5.184, 4.049, 23.772], [6.771, 7.712, 20.076], [4.037, 5.796, 23.343], [8.044, 2.295, 21.772], [5.331, 3.934, 17.719], [1.379, 0.547, 22.241], [6.807, 2.246, 17.837], [2.239, 9.277, 19.449], [4.471, 6.396, 14.554], [7.054, 5.802, 19.539], [0.264, 9.296, 21.96], [8.039, 5.798, 21.772], [1.335, 0.649, 20.103], [10.273, 4.797, 16.94], [1.956, 5.251, 15.024], [1.374, 7.545, 22.237], [6.002, 7.641, 14.614], [2.618, 2.182, 19.664], [8.902, 6.053, 18.981], [2.748, 0.551, 23.716], [3.792, 4.532, 14.327], [10.441, 7.541, 23.77], [3.027, 6.15, 19.52], [5.183, 7.547, 23.774], [1.996, 5.485, 17.992], [5.562, 3.743, 13.907], [8.002, 0.547, 23.734], [7.479, 4.244, 13.94], [4.038, 2.296, 23.345], [4.482, 2.614, 18.977], [2.787, 5.793, 21.754], [3.952, 3.973, 16.299], [1.375, 4.045, 22.238], [2.792, 9.308, 21.755], [8.04, 2.597, 14.943], [5.519, 9.3, 21.964], [8.068, 2.184, 19.603], [6.953, 3.889, 20.128], [2.744, 4.048, 23.711], [9.296, 2.292, 23.355], [0.259, 5.794, 21.955], [1.797, 4.053, 20.183], [7.998, 7.547, 23.728], [6.629, 4.047, 22.254], [10.441, 4.044, 23.773], [4.851, 5.34, 19.102], [2.791, 2.294, 21.754], [9.07, 0.396, 19.061], [2.745, 7.549, 23.706], [6.655, 9.915, 17.783], [7.832, 9.329, 19.24], [7.501, 8.936, 15.311], [9.293, 5.793, 23.354], [0.435, 2.333, 15.667], [7.998, 4.046, 23.728], [8.048, 9.304, 21.773], [1.468, 3.913, 16.381], [10.445, 0.544, 23.775], [3.704, 0.227, 19.432], [6.633, 0.548, 22.258], [7.31, 6.074, 14.929], [5.518, 2.297, 21.964], [6.628, 7.548, 22.255], [4.788, 0.866, 16.525], [8.707, 6.126, 16.729], [2.332, 7.659, 16.107], [2.556, 2.877, 13.774], [9.947, 2.452, 13.797], [0.192, 0.99, 17.628], [5.947, 3.248, 10.822], [1.465, 7.465, 20.15], [9.519, 4.647, 13.819], [4.595, 8.942, 15.391], [7.25, 0.846, 15.921], [6.687, 0.539, 20.096], [6.754, 0.198, 11.97], [6.873, 5.254, 17.551], [8.705, 8.286, 17.607], [3.509, 7.887, 18.674], [1.793, 2.491, 17.901], [8.57, 7.009, 11.945], [0.095, 4.842, 19.066], [10.237, 6.734, 13.248]]}, "structure_after_r2SCAN": {"cell_angstrom": [10.5, 10.5, 29.0], "elements": "O O O Si O Si O Si O O O Si Si O Si O Si O O Si O O O Si Si O O O Si Si O Si O Si O Si O Si O Si O O Si O Si O O O O Si O O O O O O O O O O Si O Si O Si O O O O O Si O Hf Hf O Hf O O O O O O Hf O Hf Hf O Hf O Hf O O O O O Hf Hf Hf O O Hf O Hf O O O O Hf Hf O O O Hf O O O Hf O O Hf O O O Hf O O O O O O Hf O Hf O O O Hf O O Hf O O Hf O Lu Ba O Lu Lu O O O O Lu O Ba O O O O O Lu Lu", "tags": "1110100110100011111010010000001110010101011001001011010100111100100011102221121221221211112211121112121211212121221211222122212121112122121212211111111111111111111", "positions_angstrom": [[2.408, 5.679, 9.806], [2.664, 2.398, 9.637], [4.673, 0.481, 9.858], [3.048, 6.274, 8.455], [5.22, 5.447, 9.615], [3.704, 4.766, 5.989], [3.866, 1.414, 7.5], [3.204, 1.024, 10.346], [0.988, 0.758, 12.545], [5.513, 8.206, 5.375], [5.674, 0.281, 14.228], [8.765, 9.824, 6.307], [5.03, 0.634, 8.317], [2.208, 0.648, 5.551], [2.436, 1.198, 13.194], [6.15, 7.973, 12.651], [5.586, 6.922, 9.006], [9.078, 0.298, 12.567], [8.191, 1.778, 9.926], [8.962, 6.721, 6.499], [1.11, 9.323, 17.617], [8.94, 5.704, 7.778], [10.147, 10.12, 5.463], [4.357, -0.178, 15.052], [7.987, 1.631, 8.294], [7.657, 6.452, 5.528], [0.04, 3.918, 8.936], [5.44, 9.821, 7.425], [5.764, 9.775, 5.818], [8.961, 4.293, 8.575], [3.474, 1.132, 11.919], [6.969, 6.992, 11.638], [0.399, 1.465, 9.141], [3.611, 1.467, 5.899], [2.461, 5.691, 5.386], [8.776, 8.627, 15.964], [8.666, 0.412, 7.497], [7.546, 3.08, 10.717], [1.766, 6.825, 7.633], [0.838, 10.374, 9.161], [6.324, 6.992, 7.572], [8.102, 4.396, 9.931], [2.131, 5.014, 11.258], [6.371, 1.542, 8.367], [6.106, 6.777, 5.967], [0.245, 8.628, 12.783], [8.414, 3.063, 7.645], [5.112, 5.533, 5.563], [2.306, 10.294, 9.837], [1.471, 6.856, 6.024], [6.509, 7.596, 10.151], [10.394, 9.785, 10.359], [4.819, 0.511, 5.223], [1.473, 5.959, 12.309], [8.879, 8.308, 6.904], [3.716, 4.575, 11.715], [3.632, 4.993, 7.61], [3.628, 3.132, 5.577], [9.15, 10.208, 16.064], [7.954, 2.898, 12.225], [10.397, 9.992, 12.075], [9.701, 7.436, 15.309], [1.202, 9.896, 5.969], [1.726, 8.403, 5.49], [5.209, 4.631, 11.029], [1.096, 9.805, 7.574], [4.09, 7.516, 8.653], [7.354, 10.024, 5.491], [6.301, 5.479, 11.922], [1.186, 3.649, 11.114], [1.052, 2.87, 9.674], [10.402, 6.494, 5.757], [3.77, 8.922, 23.19], [9.027, 8.917, 23.202], [4.917, 0.169, 23.624], [5.071, 0.404, 18.385], [9.476, 2.593, 18.822], [-0.01, 1.917, 21.805], [2.951, 0.116, 14.281], [5.242, 5.421, 21.805], [4.913, 3.672, 23.619], [6.532, 7.348, 19.918], [3.766, 5.418, 23.189], [7.773, 1.917, 21.619], [5.171, 3.595, 17.656], [1.108, 0.169, 22.087], [6.611, 1.891, 17.716], [1.988, 8.907, 19.314], [4.314, 6.185, 14.464], [6.888, 5.448, 19.417], [-0.007, 8.919, 21.806], [7.768, 5.421, 21.618], [1.076, 0.299, 19.926], [10.114, 4.493, 16.791], [1.818, 5.006, 14.934], [1.102, 7.168, 22.083], [5.832, 7.442, 14.544], [2.396, 1.823, 19.525], [8.733, 5.736, 18.858], [2.476, 0.174, 23.562], [3.674, 4.321, 14.26], [10.17, 7.163, 23.617], [2.823, 5.787, 19.393], [4.912, 7.169, 23.62], [1.85, 5.097, 17.856], [5.421, 3.551, 13.681], [7.731, 0.169, 23.58], [7.321, 4.049, 13.905], [3.767, 1.918, 23.192], [4.263, 2.272, 18.878], [2.516, 5.415, 21.6], [3.859, 3.695, 16.18], [1.104, 3.667, 22.084], [2.521, 8.93, 21.602], [7.858, 2.366, 14.857], [5.248, 8.922, 21.81], [7.845, 1.821, 19.476], [6.694, 3.521, 19.963], [2.473, 3.67, 23.558], [9.024, 1.915, 23.201], [-0.012, 5.416, 21.801], [1.568, 3.684, 20.043], [7.727, 7.17, 23.575], [6.358, 3.67, 22.101], [10.17, 3.666, 23.619], [4.668, 5.04, 18.962], [2.52, 1.917, 21.601], [8.819, 0.045, 18.93], [2.474, 7.171, 23.552], [6.398, 9.574, 17.649], [7.573, 8.978, 19.104], [7.339, 8.734, 15.193], [9.022, 5.415, 23.2], [0.235, 2.044, 15.555], [7.726, 3.668, 23.575], [7.776, 8.927, 21.619], [1.32, 3.608, 16.241], [10.174, 0.166, 23.622], [3.454, -0.14, 19.291], [6.362, 0.17, 22.104], [7.119, 5.871, 14.875], [5.247, 1.919, 21.811], [6.357, 7.17, 22.102], [4.514, 0.623, 16.447], [8.548, 5.839, 16.626], [2.195, 7.374, 16.01], [2.386, 2.682, 13.769], [9.775, 2.242, 13.716], [-0.007, 0.672, 17.563], [5.896, 3.186, 10.699], [1.214, 7.08, 19.989], [9.355, 4.472, 13.749], [4.419, 8.722, 15.295], [7.092, 0.596, 15.862], [6.441, 0.18, 19.96], [6.628, 0.105, 11.957], [6.737, 4.868, 17.424], [8.492, 7.985, 17.472], [3.276, 7.537, 18.547], [1.608, 2.169, 17.758], [8.509, 6.915, 11.893], [-0.093, 4.484, 18.905], [10.137, 6.56, 13.214]]}, "run_times": ["melt and quench of 2 cells with the learned potential PET-MAD, 64 runs (163 atoms): 1,997 to 6,034 s each on 4 vCPUs (AMD EPYC, Intel Xeon).", "r²SCAN relaxation, 128 runs (163 atoms): 150 to 2,032 s each on 16 vCPUs (AMD EPYC, Intel Xeon).", "HSE06 single point, 4 runs (163 atoms): 460 to 1,134 s each on 16 vCPUs (AMD EPYC, Intel Xeon)."]}